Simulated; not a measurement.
{"formula": "Cs3Al2F9", "space_group": "P6_3/mmc", "property": "lattice thermal conductivity", "of": {"temperature_K": 300}, "method": {"name": "the phonons' Boltzmann equation with three-phonon, four-phonon and isotope scattering, and wave-like tunnelling between branches, on forces from r²SCAN", "program": "The DFT code, phono3py 4.13 and FourPhonon 1.3, with our own scripts for the force constants", "known_error": "In our test of r²SCAN near 300 K on 7 crystals with such strongly damped phonons, it was typically a factor of 1.4 from the measured value, and mostly too low."}, "notes": ["The conductivity is a mean over directions, for the perfect lattice as it is at 0 K, whether or not that survives to this temperature.", "The force constants were fitted to the forces in 46 randomly displaced supercells, with Born charges found by perturbation theory with r²SCAN.", "The strongest bonds set the cubic forces' share, which says little of a loosely held atom.", "The carriers' medians are weighted by the heat that each mode carries, and that of the free path needn't be the product of the other two. These medians follow whichever modes still carry the heat, so more scattering can raise them.", "Branches are counted from the lowest at each wavevector.", "The phonons' mesh has 243 wavevectors, and a listed mode's share of the heat is that of all its equivalent wavevectors together. The modes nearest Γ also stand for the longer waves that the mesh misses, so their shares, and those of the lowest frequencies, depend on the mesh.", "Tunnelling between branches is in the conductivity, and is left out of the shares of the heat and of the medians.", "An element's sites are numbered in the order in which the structure lists them.", "Wavevectors q are in the reciprocal axes of the conventional cell.", "The remaining notes are on the crystal's structure and ground state.", "The gap of a halide in r²SCAN is typically 25 to 35% too narrow, by our tests."], "caution": "Some of these results are doubtful; see the notes after them.", "structure": {"cell": {"a": 6.252, "c": 14.503}, "sites": [["Cs", "2c", "1/3", "2/3", 0.25], ["Cs", "4f", "1/3", "2/3", 0.5645], ["Al", "4e", 0, 0, 0.1562], ["F", "6h", 0.874, 0.748, 0.25], ["F", "12k", 0.1415, 0.283, 0.0992]], "relaxed_in": "r²SCAN", "starting_structure": "a measured one from the Crystallography Open Database"}, "values": {"conductivity_W_per_m_K": 0.89, "conductivity_by_axis_W_per_m_K": {"a": 0.81, "b": 0.81, "c": 1.0}, "isotopically_pure_conductivity_W_per_m_K": 0.89, "conductivity_in_100_nm_grains_W_per_m_K": 0.78, "conductivity_by_axis_within_one_100_nm_grain_W_per_m_K": {"a": 0.72, "b": 0.72, "c": 0.91}, "frequency_below_which_heat_is_carried_in_100_nm_grains_cm-1": {"50%": 41, "90%": 335}, "percent_of_heat_by_the_lowest_three_branches_in_100_nm_grains": 42, "lattice_thermal_diffusivity_mm2_per_s": 0.45, "isochoric_heat_capacity_MJ_per_m3_K": 1.97, "heat_carriers": {"median_free_path_nm": 5.5, "median_speed_km_per_s": 1.6, "median_lifetime_ps": 3.7, "percent_of_heat_capacity_that_carries_half_the_heat": 1.3}, "frequency_below_which_heat_is_carried_cm-1": {"50%": 33, "90%": 323}, "percent_of_heat_by_frequency_cm-1": {"0 to 50": 62, "50 to 100": 18, "100 to 150": 4, "150 to 200": 0, "200 to 250": 3, "250 to 300": 1, "300 to 350": 8, "350 to 400": 1, "over 400": 5}, "percent_of_heat_by_branch": {"1": 15, "2": 20, "3": 13, "4": 4, "5": 6, "6": 2, "7 to 84": 40}, "modes_that_carry_the_most_heat": [{"branch": 2, "at": "q = (1/9, 0, 1/3)", "equivalent_wavevectors": 12, "frequency_cm-1": 18, "speed_km_per_s": 1.7, "lifetime_ps": 29, "percent_of_heat": 8.5}, {"branch": 3, "at": "q = (1/9, 0, 0)", "equivalent_wavevectors": 6, "frequency_cm-1": 23, "speed_km_per_s": 3.3, "lifetime_ps": 13, "percent_of_heat": 6.9}, {"branch": 5, "at": "q = (1/9, 0, 1/3)", "equivalent_wavevectors": 12, "frequency_cm-1": 31, "speed_km_per_s": 2.8, "lifetime_ps": 5.9, "percent_of_heat": 4.5}, {"branch": 1, "at": "q = (1/9, 0, 0)", "equivalent_wavevectors": 6, "frequency_cm-1": 11, "speed_km_per_s": 1.6, "lifetime_ps": 34, "percent_of_heat": 4.3}, {"branch": 3, "at": "q = (0, 0, 1/3)", "equivalent_wavevectors": 2, "frequency_cm-1": 22, "speed_km_per_s": 2.8, "lifetime_ps": 20, "percent_of_heat": 3.6}, {"branch": 1, "at": "q = (1/9, 0, 1/3)", "equivalent_wavevectors": 12, "frequency_cm-1": 17, "speed_km_per_s": 1.6, "lifetime_ps": 11, "percent_of_heat": 3.0}, {"branch": 2, "at": "q = (1/9, 0, 0)", "equivalent_wavevectors": 6, "frequency_cm-1": 12, "speed_km_per_s": 1.6, "lifetime_ps": 19, "percent_of_heat": 2.5}, {"branch": 2, "at": "q = (1/9, 1/9, 0)", "equivalent_wavevectors": 6, "frequency_cm-1": 20, "speed_km_per_s": 1.8, "lifetime_ps": 9.6, "percent_of_heat": 1.3}], "heat_capacity_weighted_anharmonic_linewidth_percent_of_frequency": 6.1, "cubic_forces_at_classical_thermal_displacements_percent_of_harmonic": 19, "four_phonon_percent_of_heat_carrying_phonons_scattering": 15, "tunnelling_percent_of_conductivity": 22}, "ground_state": {"method": "r²SCAN", "program": "dft", "energy_above_hull_meV_per_atom": 0, "magnetic_order": "none"}, "notes_on_the_results": {"notes": ["The conductivity would be 16% higher without four-phonon scattering, and unchanged in the relaxation-time approximation.", "Our own correction for the longest sound waves, which phono3py's mesh samples poorly, gives 11% of the conductivity.", "The grains' walls are taken to scatter every phonon. The conductivity in grains includes 0.20 W/(m K) of tunnelling, which was calculated again with the walls' scattering added to the modes' widths. The values by axis within one grain include tunnelling.", "Tunnelling isn't calculated again for the mean values without four-phonon scattering and with one isotope of each element, but is held at 0.20 W/(m K).", "By the fitted force constants, the lowest optical mode at Γ is 37 cm⁻¹, moving the atoms mostly perpendicular to c, with 59% of its kinetic energy on Cs (40% on Cs1 and 19% on Cs2) and 31% on F (20% on F2 and 11% on F1); and the lowest mode of the waves that double the cell, at A, is 20 cm⁻¹, moving the atoms mostly perpendicular to c, with 65% of its kinetic energy on Cs (43% on Cs2 and 22% on Cs1) and 27% on F (18% on F2). Under 40 cm⁻¹ the fit can be off by tens of cm⁻¹, and can hide a weak instability. A mode can be low because its atoms are heavy, so these shares needn't show which atom is held most loosely.", "At 300 K its phonons are strongly damped. Heat then also shifts their frequencies, which is left out, and can change the value by a third or more.", "A separate calculation of its harmonic spectrum, by frozen waves, found no imaginary mode at its own wavevectors."]}, "run_times": {"this_property": ["Drawing of randomly displaced supercells: 2 s on 4 vCPUs (AMD EPYC).", "r²SCAN single point, 50 runs: from 7 s (84 atoms, 2 k-points) to 28 s (140 atoms, 4 k-points) on 16 vCPUs, summing to 12 min.", "r²SCAN DFPT permittivity and Born charges with their ground state (28 atoms, 32 k-points, further k-points of its own for the field's response): 19 s on 16 vCPUs (AMD EPYC).", "phono3py and FourPhonon, phonon Boltzmann transport with three-phonon scattering and randomly sampled four-phonon processes, after a fit of force constants to given forces (28 atoms, 243 three-phonon q-points): 3.4 min on 16 vCPUs (AMD EPYC).", "Together these used 4.3 vCPU-hours."]}}